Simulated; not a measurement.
{"formula": "SrSb2", "space_group": "Cmm2", "property": "optical response and colour of a metal", "method": {"name": "r²SCAN+rVV10", "program": "dft", "known_error": "In our tests on 21 metals, its reflectance near 633 nm missed the measured one by 4 percentage points in the median, but by 19 to 28 in copper, TiN and AuAl₂, and in an earlier test by 38 in VN."}, "notes": ["The spectrum is that of independent particles, without local fields or spin–orbit coupling. The free electrons' damping isn't calculated, but taken as 0.1 eV. The transitions between bands are smeared by 0.1 eV, and their lifetimes, which would smooth peaks and dips, are left out.", "A reflectance is a flat surface's at normal incidence, and the colour is that of its mirror reflection in daylight. They and ε are means over polarisations. The film is free-standing and has that mean ε, and the sunlight is AM1.5G. The sphere is far smaller than the wavelength, and a value for a range is a mean over photon energy.", "The lowest plasmon is taken as the first energy at which ε₁ rises through zero with an ε₂ under 2, or under 5 if that zero is sharp. The strongest peak of energy loss can lie far higher. Over 8 eV ε₁ often grazes zero, so the plasmon can be many eV wide, and another zero could have counted. Its energy hasn't been tested against measurement."], "caution": "The crystal's structure or ground state is in some doubt; see the notes after the results.", "structure": {"cell": {"a": 4.3, "b": 18.25, "c": 4.843}, "sites": [["Sr", "4e", 0, 0.1429, 0], ["Sb", "2a", 0, 0, 0.4929], ["Sb", "2b", 0, 0.5, 0.0817], ["Sb", "4e", 0, 0.3041, 0.5009]], "relaxed_in": "r²SCAN+rVV10", "starting_structure": "a calculated one from the Alexandria database"}, "values": {"unscreened_plasma_energy_of_free_electrons_eV": 2.08, "polarisation_of_plasmon_and_onset": "none, as they are those of the mean ε", "lowest_plasmon_eV": 13.59, "interband_onset_eV": null, "reflectance_percent": {"450 nm": 46, "550 nm": 49, "633 nm": 48, "650 nm": 48}, "permittivity_at_633_nm": {"ε1": 8.1, "ε2": 19}, "interband_ε2": {"0.5 eV": 19, "0.75 eV": 22, "1 eV": 18, "1.25 eV": 18, "1.5 eV": 17, "2 eV": 19, "3 eV": 13, "5 eV": 8.0}, "colour_CIELAB": {"L*": 75, "a*": -1, "b*": 3, "C*": 3}, "sunlight_absorbed_by_an_opaque_piece_percent": 53, "daylight_through_a_10_nm_film_percent": 25, "width_of_hyperbolic_range_eV": 0.0, "absorption_of_a_small_sphere_in_water_um2_per_um3": {"400 to 700 nm": 14, "700 to 1350 nm": 4.5}, "mean_interband_ε2_from_800_to_2500_nm": 19}, "ground_state": {"method": "r²SCAN+rVV10", "program": "dft", "energy_above_hull_meV_per_atom": 18, "magnetic_order": "none"}, "notes_on_the_results": {"notes": ["The free electrons' plasma energy is 2.08 eV (2.0 along a, 2.1 along b and 2.1 along c). The mean ε₁ first rises through zero at 0.33 eV, but with an ε₂ of 16 that is too damped to count as a plasmon. The lowest zero that is sharp, or has little loss, is the plasmon at 13.59 eV.", "Up to 8 eV, the mean ε₂ of the transitions between bands has local peaks of 27 at 0.6 eV and 19 at 2.0 eV. It is already over 1 at 0.3 eV, the lowest energy that is looked at, so no onset is given. A clear window, in which it stays under 1 just above the plasmon, is looked for only where the plasmon lies under 5 eV.", "At 633 nm, by axis, ε is 3.1 + 26i along a, 11 + 11i along b and 10 + 22i along c. Depending on the polarisation, it reflects 56% along a, 39% along b and 50% along c, a contrast of 17 points.", "The absorption of a small sphere of it in water has no strong, clear peak between 0.5 and 5 eV, but rises to 65 μm² per μm³ by 5 eV. The sphere's plasmon needs ε₁ near −3.5 and a small ε₂.", "From 2.30 eV to 4.62 eV, ε₁ is negative for one polarisation and positive for another, and that is the widest of several such stretches. But to count as hyperbolic it has to be larger in size than ε₂ in both, and no such range is 0.05 eV wide. Within that stretch it comes nearest at 4.05 eV, where ε is −3.9 + 9.9i along a, 1.5 + 11i along b and 3.5 + 9.0i along c.", "The remaining notes are on the crystal's structure and ground state.", "The crystal lies 18 meV per atom above another structure of this formula, one from the Materials Project in space group P2_1/m."]}, "run_times": {"this_property": ["r²SCAN+rVV10 single point with independent-particle optics (6 atoms, 320 k-points, 160-point k-mesh for the optics, 103 bands, k·p interpolation between the k-points): 2.9 min on 4 vCPUs (Intel Xeon)."]}}